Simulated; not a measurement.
{"series": "On fluorinated α-Al₂O₃(0001), with 15.3 F per nm², a reagent hands one NMe₂ to one Al atom, and leaves with one of the surface's halogen atoms", "what_changes": "the reagent", "about": "These values are gathered from the members' own records, and the series may have further members that aren't given here. A pair of members is compared in the methods that have both. The methods disagree on it if two put it in opposite orders, each by more than any stated margin, and it's otherwise too close to tell if one is within that margin. Signs are counted likewise. A percentage is null where the mean size is within the margin. Agreement between methods doesn't show that they're right.", "quantities": [{"quantity": "the adsorption energy, in eV", "methods_and_checks": ["A model of a step in thermal atomic layer etching. Materials and reagents are varied systematically, so this pair needn't be a known or workable etch. A star marks what is bound to the surface. Each gas is the one written molecule, though some would condense or form dimers, as those of Al and Ga do strongly. Plane-wave PAW DFT on slabs in the DFT code, with no zero-point terms. A learned potential proposed the structures, r²SCAN+rVV10 converged them, and any other method is a single point on those. This sort missed our check against the temperatures at which chlorosilanes begin to exchange Cl for F on fluoride powders, which tests only an order. Over 14 cases, the path's highest point over the free reagent in r²SCAN+rVV10 put 16 of 22 like pairs (73%) in the measured order, where the mark was 75% and chance gives 50%. No other reagent or sort of surface was tested. Si(CH₃)₄, which doesn't react, lay above SiCl₄ on 5 of the 5 fluorides that have both values, where the mark was 5 of 6. No single step's measured barrier was found. RPBE has no dispersion term, so can put a state that dispersion binds, as it does a large adsorbed molecule, far too high. The methods' agreement is therefore also counted without it. A search with twice the effort and another seed led DFT to a highest saddle or a product over 0.1 eV lower in 8 of 28 repeated cases (by up to 1.19 eV), and to another sort of outcome in 3. On bare oxides alone, it found a lower one in 4 of 7. "], "members": [{"member": "Ga(NMe₂)₃", "note": "F* + Ga(NMe₂)₃ → NMe₂* + GaF(NMe₂)₂. NMe₂ is dimethylamide. Its own record lists a doubt.", "r²SCAN+rVV10": -0.65, "HSE06-D3(BJ)": -0.79, "rev-vdW-DF2": -0.54, "RPBE": 0.5, "ωB97M-V": -0.72}, {"member": "Si(CH₃)₃(NMe₂)", "note": "F* + Si(CH₃)₃(NMe₂) → NMe₂* + SiF(CH₃)₃. NMe₂ is dimethylamide. Its own record lists a doubt.", "r²SCAN+rVV10": -0.49, "HSE06-D3(BJ)": -0.59, "rev-vdW-DF2": -0.42, "RPBE": 0.32, "ωB97M-V": -0.54}], "agreement": {"margin": 0.03, "all methods but RPBE": {"on_each_member's_sign": {"agree": 2, "disagree": 0}, "on_each_pair's_order": {"agree": 1, "disagree": 0}}, "all methods": {"on_each_member's_sign": {"agree": 0, "disagree": 2}, "on_each_pair's_order": {"agree": 0, "disagree": 1}}, "HSE06-D3(BJ) against r²SCAN+rVV10": {"on_each_member's_sign": {"agree": 2, "disagree": 0}, "on_each_pair's_order": {"agree": 1, "disagree": 0}, "mean_difference": -0.12, "mean_absolute_difference_as_percent_of_the_mean_size": 21.1, "mean_absolute_difference_in_changes_between_members_as_percent_of_their_mean_size": 25.0}, "rev-vdW-DF2 against r²SCAN+rVV10": {"on_each_member's_sign": {"agree": 2, "disagree": 0}, "on_each_pair's_order": {"agree": 1, "disagree": 0}, "mean_difference": 0.09, "mean_absolute_difference_as_percent_of_the_mean_size": 15.8, "mean_absolute_difference_in_changes_between_members_as_percent_of_their_mean_size": 25.0}, "ωB97M-V against r²SCAN+rVV10": {"on_each_member's_sign": {"agree": 2, "disagree": 0}, "on_each_pair's_order": {"agree": 1, "disagree": 0}, "mean_difference": -0.06, "mean_absolute_difference_as_percent_of_the_mean_size": 10.5, "mean_absolute_difference_in_changes_between_members_as_percent_of_their_mean_size": 12.5}, "RPBE against r²SCAN+rVV10": {"on_each_member's_sign": {"agree": 0, "disagree": 2}, "on_each_pair's_order": {"agree": 0, "disagree": 1}, "mean_difference": 0.98, "mean_absolute_difference_as_percent_of_the_mean_size": 171.9, "mean_absolute_difference_in_changes_between_members_as_percent_of_their_mean_size": 212.5}}}, {"quantity": "the reaction energy, in eV", "methods_and_checks": ["A model of a step in thermal atomic layer etching. Materials and reagents are varied systematically, so this pair needn't be a known or workable etch. A star marks what is bound to the surface. Each gas is the one written molecule, though some would condense or form dimers, as those of Al and Ga do strongly. Plane-wave PAW DFT on slabs in the DFT code, with no zero-point terms. A learned potential proposed the structures, r²SCAN+rVV10 converged them, and any other method is a single point on those. This sort missed our check against the temperatures at which chlorosilanes begin to exchange Cl for F on fluoride powders, which tests only an order. Over 14 cases, the path's highest point over the free reagent in r²SCAN+rVV10 put 16 of 22 like pairs (73%) in the measured order, where the mark was 75% and chance gives 50%. No other reagent or sort of surface was tested. Si(CH₃)₄, which doesn't react, lay above SiCl₄ on 5 of the 5 fluorides that have both values, where the mark was 5 of 6. No single step's measured barrier was found. RPBE has no dispersion term, so can put a state that dispersion binds, as it does a large adsorbed molecule, far too high. The methods' agreement is therefore also counted without it. A search with twice the effort and another seed led DFT to a highest saddle or a product over 0.1 eV lower in 8 of 28 repeated cases (by up to 1.19 eV), and to another sort of outcome in 3. On bare oxides alone, it found a lower one in 4 of 7. "], "members": [{"member": "Ga(NMe₂)₃", "note": "F* + Ga(NMe₂)₃ → NMe₂* + GaF(NMe₂)₂. NMe₂ is dimethylamide. The surface after is in the lowest form that was found with the ligand on that atom, and not the path's own. Its own record lists a doubt.", "r²SCAN+rVV10": 1.27, "rev-vdW-DF2": 1.28, "RPBE": 1.87, "HSE06-D3(BJ)": 1.14, "ωB97M-V": 1.17}, {"member": "Si(CH₃)₃(NMe₂)", "note": "F* + Si(CH₃)₃(NMe₂) → NMe₂* + SiF(CH₃)₃. NMe₂ is dimethylamide. The surface after is in the lowest form that was found with the ligand on that atom, and not the path's own. Its own record lists a doubt.", "r²SCAN+rVV10": 0.89, "rev-vdW-DF2": 0.95, "RPBE": 1.57, "HSE06-D3(BJ)": 0.8, "ωB97M-V": 0.82}], "agreement": {"margin": 0.03, "all methods but RPBE": {"on_each_member's_sign": {"agree": 2, "disagree": 0}, "on_each_pair's_order": {"agree": 1, "disagree": 0}}, "all methods": {"on_each_member's_sign": {"agree": 2, "disagree": 0}, "on_each_pair's_order": {"agree": 1, "disagree": 0}}, "rev-vdW-DF2 against r²SCAN+rVV10": {"on_each_member's_sign": {"agree": 2, "disagree": 0}, "on_each_pair's_order": {"agree": 1, "disagree": 0}, "mean_difference": 0.035, "mean_absolute_difference_as_percent_of_the_mean_size": 3.2, "mean_absolute_difference_in_changes_between_members_as_percent_of_their_mean_size": 13.2}, "HSE06-D3(BJ) against r²SCAN+rVV10": {"on_each_member's_sign": {"agree": 2, "disagree": 0}, "on_each_pair's_order": {"agree": 1, "disagree": 0}, "mean_difference": -0.11, "mean_absolute_difference_as_percent_of_the_mean_size": 10.2, "mean_absolute_difference_in_changes_between_members_as_percent_of_their_mean_size": 10.5}, "ωB97M-V against r²SCAN+rVV10": {"on_each_member's_sign": {"agree": 2, "disagree": 0}, "on_each_pair's_order": {"agree": 1, "disagree": 0}, "mean_difference": -0.085, "mean_absolute_difference_as_percent_of_the_mean_size": 7.9, "mean_absolute_difference_in_changes_between_members_as_percent_of_their_mean_size": 7.9}, "RPBE against r²SCAN+rVV10": {"on_each_member's_sign": {"agree": 2, "disagree": 0}, "on_each_pair's_order": {"agree": 1, "disagree": 0}, "mean_difference": 0.64, "mean_absolute_difference_as_percent_of_the_mean_size": 59.3, "mean_absolute_difference_in_changes_between_members_as_percent_of_their_mean_size": 21.1}}}]}